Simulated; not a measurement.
{"material": "amorphous Zr₆₆Sr₁₈Al₁₆ oxide", "nominal_atomic_percent": {"Al": 5.84, "O": 63.5, "Sr": 6.57, "Zr": 24.09}, "how_its_cells_were_made": "The learned potential PET-MAD-S 1.6 cooled 6 melts of about 101 atoms (starting temperature 3800 to 4300 K) at 83 to 95 K/ps, with its pressure corrected to DFT's, to 45% of their starting temperature, and then to 300 K in a few ps. VASP, in r²SCAN+rVV10 without spin, then relaxed each glass's atoms and volume at 0 K. Springs kept the hot anions from pairing. So fast a quench leaves more disorder than a real glass has, and the composition may really crystallise or unmix.", "cell": "Number 5 of 6. One cell's values scatter about the glass's.", "atoms_in_the_cell": {"Al": 6, "O": 66, "Sr": 7, "Zr": 25}, "structure": {"method": "A learned potential's quench, last relaxed in r²SCAN+rVV10 by our DFT code.", "cubic_cell_side_angstrom": 11.139, "positions_angstrom": {"Al": [[3.19, 1.62, 8.98], [4.41, 3.54, 7.62], [9.71, 10.48, 10.04], [0.99, 8.41, 9.72], [8.64, 7.25, 10.97], [1.56, 1.12, 2.82]], "O": [[10.21, 1.82, 6.21], [1.3, 2.75, 1.7], [9.13, 3.43, 8.24], [3.15, 0.62, 7.44], [4.91, 0.58, 1.13], [4.54, 8.82, 0.33], [0.64, 5.24, 7.33], [6.68, 4.62, 10.38], [6.77, 10.98, 2.91], [10.85, 5.03, 2.12], [5.01, 2.13, 8.54], [9.31, 5.73, 10.17], [11.13, 1.67, 3.52], [3.1, 9.26, 5.66], [6.81, 5.36, 6.75], [1.25, 7.54, 4.0], [9.09, 3.55, 3.43], [1.25, 4.63, 10.03], [1.89, 2.01, 10.19], [5.62, 7.8, 5.04], [3.8, 3.94, 2.18], [4.77, 0.16, 5.19], [4.68, 2.94, 6.0], [9.59, 10.42, 3.5], [4.59, 5.15, 8.24], [5.93, 10.4, 7.93], [2.99, 1.64, 3.82], [10.73, 7.63, 6.26], [2.01, 5.53, 1.09], [4.09, 10.1, 2.69], [3.96, 0.33, 9.98], [5.01, 5.91, 0.8], [10.95, 9.53, 9.13], [3.43, 6.61, 10.01], [8.63, 10.61, 8.64], [6.79, 8.25, 2.32], [6.71, 10.55, 10.7], [10.02, 3.17, 0.14], [2.77, 3.28, 8.12], [7.51, 1.81, 9.31], [1.43, 10.71, 3.88], [9.29, 6.92, 1.43], [5.55, 7.66, 8.25], [7.04, 5.1, 2.42], [10.46, 5.29, 4.73], [8.92, 8.94, 10.59], [7.24, 1.58, 6.39], [3.96, 7.18, 2.86], [0.42, 7.42, 11.01], [10.45, 1.09, 9.33], [1.82, 4.31, 4.53], [7.95, 6.72, 4.28], [7.05, 2.46, 0.63], [9.13, 10.52, 6.16], [5.69, 2.69, 3.22], [2.21, 9.5, 10.25], [0.67, 10.54, 6.41], [10.04, 0.03, 0.52], [1.63, 7.58, 8.34], [3.03, 6.19, 6.43], [6.97, 7.47, 10.41], [2.16, 8.72, 1.69], [8.47, 8.15, 7.77], [1.51, 0.29, 1.27], [5.07, 5.21, 4.57], [4.44, 3.06, 10.97]], "Sr": [[7.1, 3.66, 5.06], [8.63, 1.34, 2.24], [10.84, 9.07, 1.86], [3.64, 9.27, 8.31], [0.42, 2.95, 7.96], [9.17, 5.85, 7.23], [7.66, 9.26, 4.59]], "Zr": [[3.74, 3.73, 4.19], [10.59, 0.19, 4.94], [8.81, 1.31, 7.66], [5.94, 6.71, 3.31], [11.08, 5.53, 0.18], [8.36, 3.53, 10.1], [2.57, 11.08, 5.6], [5.73, 3.93, 1.29], [5.82, 1.29, 10.43], [0.04, 3.72, 3.54], [2.6, 3.69, 0.44], [5.02, 0.78, 3.24], [8.97, 5.64, 3.01], [7.2, 9.08, 9.0], [5.25, 6.46, 6.48], [10.21, 9.22, 7.27], [2.35, 5.69, 8.38], [3.15, 10.42, 0.57], [0.98, 6.27, 5.54], [0.15, 1.55, 11.14], [5.48, 6.19, 9.89], [3.21, 7.11, 0.89], [6.06, 9.74, 1.31], [5.47, 0.87, 6.9], [2.86, 8.64, 3.67]]}}, "density": {"method": "The volume that VASP's r²SCAN+rVV10 gave after the learned potential's quench.", "known_error": "It was 4% from the measured density (root mean square) in 45 oxide glasses and dense films.", "g_per_cm3": 4.94}, "thermal_conductivity": {"method": "Calculated by the harmonic theory of Allen and Feldman, in r²SCAN+rVV10 without spin, by our plane-wave PAW DFT code. That relaxed the cell's atoms again at its volume, to 0.003 eV/Å, and found its force constants by perturbation theory, at 500 eV and Γ. They were interpolated to 4×4×4 wavevectors, with the long-ranged forces of the Born charges. A mode's diffusivity sums its couplings to the others by the heat flux, and we gave that sum's delta function a Gaussian's standard deviation of 1.1 meV, which is four spacings of the lower half of the modes. The modes have Bose–Einstein statistics, and the structure is frozen at every temperature. Anharmonicity, the long free paths of sound waves, any electrons' heat and a film's interfaces are left out.", "known_error": "It usually reads low, and it failed its check on films. For about 55 bulk oxide glasses at room temperature, it gave a median 0.8 of the measured value, and 0.65 to 1.1 for eight in ten. About a quarter of those were measured as diffusivities, which we multiplied by our own heat capacities. For 19 oxide and nitride films the median was 0.8 too, but that range was 0.5 to 1.6, and it predicted the changes between one laboratory's films no better than assuming none. In–Zn and In–Ga–Zn oxides read 0.45 to 0.75, and no oxide of Hf or Zr could be checked. Other temperatures are nearly unchecked, and the cold values can be much lower still, as Si₃N₄'s was at 100 K.", "at_300_k_w_per_m_k": 0.909, "along_x_y_and_z_at_300_k_w_per_m_k": [0.987, 0.876, 0.865], "by_temperature_w_per_m_k": {"100 K": 0.45, "150 K": 0.629, "200 K": 0.757, "250 K": 0.846, "300 K": 0.909, "400 K": 0.987, "500 K": 1.03, "600 K": 1.06}}, "dielectric_response": {"method": "Perturbation theory in r²SCAN+rVV10 by our DFT code, on a shifted 2×2×2 mesh, with the ions' part from the harmonic modes at Γ. One soft mode can dominate that part in a cell.", "known_error": "These weren't themselves checked against measurements. In 356 oxide cells both constants were a median 2% above those of a method in VASP, whose static constant erred by about 25% against measured oxides. That one was 1.6 to 1.8 times too high for five of nine films with much La or Zr, and only 0.4 to 0.6 of the four highest measured constants, those of Nb₂O₅, SrTa₂O₆, LaLuO₃ and a bismuth borate.", "electronic_dielectric_constant": 4.05, "static_dielectric_constant": 18.9, "mean_born_charges_e": {"Al": 2.92, "O": -2.4, "Sr": 2.62, "Zr": 4.91}}, "run_times": ["r²SCAN+rVV10 relaxation, perturbation theory with a field and Allen–Feldman sums in our DFT code (104 atoms): 583 s on 16 vCPUs (AMD EPYC)."]}